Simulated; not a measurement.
{"formula": "TlFeCl3", "space_group": "C2/c", "property": "band gap", "method": {"name": "HSE06, without phonons or spin–orbit coupling, but for the values that name the coupling", "program": "dft", "known_error": "In our tests on 44 magnetic insulators of 3d metals, HSE06 missed the measured gap, mostly an edge of absorption, by 0.7 eV on average, and was usually too wide."}, "notes": ["Whether the gap is direct is judged in the zone of the magnetic cell, which is twice as large as the crystal's primitive cell and folds its bands.", "Excitations within a partly filled d shell can absorb light far below this gap.", "That is with the moments along c, and is only an estimate, since a magnet's band edges may be other states in the two methods.", "The remaining notes are on the crystal's structure and ground state.", "r²SCAN+U+rVV10 can choose the wrong magnetic order, or give one to a crystal that really has none.", "With a U, an order of the d orbitals can distort a crystal far more than it really does."], "caution": "The crystal's structure or ground state is in some doubt; see the notes after the results.", "values": {"band_gap_eV": 3.55, "gap_type": "direct", "least_direct_gap_eV": 3.55, "band_gap_with_spin_orbit_eV": 3.5, "sizes_of_the_largest_moments_within_atomic_spheres_μB": {"Fe": 3.58}}, "structure": {"cell": {"a": 6.829, "b": 12.014, "c": 5.996, "beta": 95.43}, "sites": [["Tl", "4e", 0, 0.3254, 0.25], ["Fe", "4a", 0, 0, 0], ["Cl", "4e", 0, 0.8334, 0.25], ["Cl", "8f", 0.2492, 0.4196, 0.71]], "relaxed_in": "r²SCAN+U+rVV10 (U = 2.5 eV on Fe)", "starting_structure": "a calculated one, made by putting other elements into a structure from the Materials Project or the Crystallography Open Database and relaxing it with the learned potential PET-OMat"}, "ground_state": {"method": "r²SCAN+U+rVV10", "program": "dft", "energy_above_hull_meV_per_atom": 19, "band_gap_eV": 2.97, "band_gap_with_spin_orbit_eV": 2.92, "magnetic_order": "antiferromagnetic"}, "notes_on_the_results": {"notes": ["The gap with spin–orbit coupling is HSE06's, less the 0.05 eV that the coupling takes from the gap in r²SCAN+U+rVV10 on this structure.", "The remaining notes are on the crystal's structure and ground state.", "The crystal's relaxation began in space group P6_3/mmc with 10 atoms in the primitive cell, and didn't keep that symmetry.", "The crystal lies 19 meV per atom above another structure of this formula, one built by analogy with a form of TlMnCl₃, in space group Pnma."]}, "run_times": {"this_property": ["HSE06 single point with band energies (20 atoms, 18 k-points, bands at 5 k-points, spin-polarised): 2.1 min on 16 vCPUs (Intel Xeon)."]}}